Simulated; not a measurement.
{"formula": "BaAg2SnSe3S", "space_group": "P1", "property": "electric field gradients and quadrupole couplings", "method": {"name": "r²SCAN+rVV10", "program": "dft", "known_error": "In our tests on 74 crystals, 83 quadrupole couplings of various elements lay typically 10% from the measured ones, and within 25% four times in five, though small ones can be far off."}, "notes": ["The gradients are for atoms at rest. Vzz is the tensor's principal value of largest size. A coupling is the size of eQVzz/h, for the isotope's tabulated quadrupole moment Q (Stone, IAEA, INDC(NDS)-0833, 2021). A site's number counts its element's sites in the structure's order.", "Spin–orbit coupling is left out, which can move the gradients at and beside Sn. In our tests it moved some heavy elements' by next to nothing, and Bi's in Bi₂Se₃ by over half.", "The remaining notes are on the crystal's structure and ground state.", "r²SCAN+rVV10 puts Cu's and Ag's filled d levels too high, so such a compound's gap is typically 0.6 to 1.1 eV too narrow, and can close."], "structure": {"cell": {"a": 6.548, "b": 6.554, "c": 6.588, "alpha": 114.93, "beta": 111.56, "gamma": 101.66}, "sites": [["Ag", "1a", 0, 0, 0], ["Ag", "1a", 0.3433, 0.345, 0.9649], ["Ba", "1a", 0.679, 0.1716, 0.4743], ["Sn", "1a", 0.172, 0.6846, 0.4747], ["Se", "1a", 0.2008, 0.7072, 0.8784], ["Se", "1a", 0.5437, 0.6413, 0.4636], ["Se", "1a", 0.8009, 0.3023, 0.0711], ["S", "1a", 0.156, 0.0539, 0.4882]], "relaxed_in": "r²SCAN+rVV10", "starting_structure": "a calculated one from the Open Quantum Materials Database"}, "values": {"sites": {"Ag1": {"Vzz_1e21_V_per_m2": -13.9, "asymmetry": 0.53}, "Ag2": {"Vzz_1e21_V_per_m2": -13.6, "asymmetry": 0.43}, "Ba": {"Vzz_1e21_V_per_m2": -2.43, "asymmetry": 0.58, "isotope": "137Ba", "quadrupole_coupling_size_MHz": 13.8, "highest_NQR_line_MHz": 7.3}, "Sn": {"Vzz_1e21_V_per_m2": -1.41, "asymmetry": 0.33}, "Se1": {"Vzz_1e21_V_per_m2": 26.1, "asymmetry": 0.76}, "Se2": {"Vzz_1e21_V_per_m2": 26.4, "asymmetry": 0.72}, "Se3": {"Vzz_1e21_V_per_m2": 26.1, "asymmetry": 0.74}, "S": {"Vzz_1e21_V_per_m2": 11.3, "asymmetry": 0.78, "Vzz_axis": "towards a neighbouring Sn", "isotope": "33S", "quadrupole_coupling_size_MHz": 18.9, "highest_NQR_line_MHz": 10.4}}}, "ground_state": {"method": "r²SCAN+rVV10", "program": "dft", "energy_above_hull_meV_per_atom": 4, "magnetic_order": "none"}, "notes_on_the_results": {"notes": ["By Löwdin's projections, S's p orbital along the axis of Vzz holds 1.37 electrons, and the two across it 1.71 each on average. These counts move charge from anions to cations, so they compare only between sites with like neighbours, and to about 0.03 electron. In our tests such counts followed large changes of a gradient, but not always those of about 10%."]}, "run_times": {"this_property": ["r²SCAN+rVV10 single point with electric field gradients (8 atoms, 6×6×6 k-mesh): 18 s on 16 vCPUs (AMD EPYC).", "r²SCAN+rVV10 single point (8 atoms, 6×6×6 k-mesh): 25 s on 16 vCPUs (AMD EPYC).", "Together these used 11 vCPU-minutes."]}}